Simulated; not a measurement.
{"formula": "CuSO4·5H2O", "space_group": "P-1", "property": "relaxed structure and ground state", "method": {"name": "AM05", "program": "VASP 6.6.1", "in_general": "The crystal is relaxed with density functional theory in VASP, a plane-wave PAW code, using AM05, a GGA functional, with spin. DFT starts from a learned potential's guess (PET-MAD or PET-OMat) where that lies near the starting structure, and from the starting structure too where the guess goes far. A few collinear magnetic orders are tried wherever a moment survives, and the relaxation keeps the starting symmetry unless such an order lowers it. All this is at 0 K, for perfectly ordered crystals, without zero-point energy, spin–orbit coupling, a Hubbard U or long-range dispersion forces. VASP gives the energies, forces and stresses, and our own optimiser moves the atoms and the cell, with the stress corrected for the finite cutoff."}, "structure": {"cell": {"a": 5.913, "b": 5.991, "c": 11.356, "alpha": 79.03, "beta": 81.8, "gamma": 74.83}, "sites": [["Cu", "1a", 0, 0, 0], ["Cu", "1g", 0, 0.5, 0.5], ["H", "2i", 0.0251, 0.2457, 0.6993], ["H", "2i", 0.1411, 0.2906, 0.0939], ["H", "2i", 0.1434, 0.6589, 0.8768], ["H", "2i", 0.2605, 0.7752, 0.4963], ["H", "2i", 0.2493, 0.6212, 0.6301], ["H", "2i", 0.3455, 0.8517, 0.3098], ["H", "2i", 0.2943, 0.1966, 0.6302], ["H", "2i", 0.3767, 0.066, 0.3659], ["H", "2i", 0.3131, 0.2083, 0.869], ["H", "2i", 0.4124, 0.9192, 0.8809], ["S", "2i", 0.4042, 0.4692, 0.2224], ["O", "2i", 0.0064, 0.7313, 0.9318], ["O", "2i", 0.1578, 0.6959, 0.5608], ["O", "2i", 0.1207, 0.2321, 0.6203], ["O", "2i", 0.2397, 0.7045, 0.2023], ["O", "2i", 0.2714, 0.0543, 0.89], ["O", "2i", 0.3549, 0.3493, 0.3466], ["O", "2i", 0.3854, 0.3234, 0.1326], ["O", "2i", 0.4124, 0.8897, 0.3765], ["O", "2i", 0.3484, 0.4985, 0.793]], "relaxed_in": "AM05", "starting_structure": "a calculated one from the Materials Project", "before_relaxation": {"space_group": "P-1", "cell": {"a": 5.971, "b": 6.057, "c": 10.837, "alpha": 77.61, "beta": 82.36, "gamma": 72.98}, "sites": [["Cu", "1a", 0, 0, 0], ["Cu", "1g", 0, 0.5, 0.5], ["H", "2i", 0.0646, 0.2029, 0.7028], ["H", "2i", 0.1204, 0.3038, 0.0991], ["H", "2i", 0.1644, 0.6391, 0.8808], ["H", "2i", 0.2358, 0.7827, 0.5094], ["H", "2i", 0.2543, 0.6005, 0.6419], ["H", "2i", 0.3062, 0.9056, 0.3048], ["H", "2i", 0.3226, 0.1673, 0.6273], ["H", "2i", 0.3368, 0.1042, 0.3695], ["H", "2i", 0.3431, 0.1832, 0.8766], ["H", "2i", 0.4307, 0.8949, 0.8927], ["S", "2i", 0.3771, 0.5081, 0.215], ["O", "2i", 0.0192, 0.7419, 0.9169], ["O", "2i", 0.1484, 0.6884, 0.5745], ["O", "2i", 0.1497, 0.2063, 0.6179], ["O", "2i", 0.2046, 0.7436, 0.1898], ["O", "2i", 0.2965, 0.0344, 0.9039], ["O", "2i", 0.3361, 0.3913, 0.3482], ["O", "2i", 0.3619, 0.3593, 0.1246], ["O", "2i", 0.3739, 0.93, 0.3772], ["O", "2i", 0.3785, 0.4588, 0.8023]]}}, "values": {"volume_Å3_per_atom": 9.03, "density_g_per_cm3": 2.19, "band_gap_eV": 0.68, "least_direct_gap_eV": 0.71, "magnetic_order": "ferrimagnetic", "net_spin_moment_μB_per_formula_unit": 0.0, "largest_atomic_spin_moment_μB": 0.67}, "measured": ["Measured at an unlisted temperature: a = 5.986 Å, b = 6.141 Å, c = 10.736 Å, α = 77.33°, β = 82.27° and γ = 72.57° (Bacon and Titterton, Zeitschrift für Kristallographie, 1975; COD 9008253). The relaxed volume is 3.5% larger. In the measured cell, the relaxed fractional coordinates put the farthest atom 0.36 Å from its measured place."], "notes_on_the_results": {"notes": ["Relaxed CuSO₄·5H₂O: space group P-1, 42 atoms in the primitive cell, 9.03 Å³ per atom, 2.19 g/cm³", "Neighbours: Cu1 has 4 O (2 at 1.90 and 2 at 1.95 Å) [CuO₄ square]. Cu2 has 6 O (4 at 1.95 and 2 at 2.61 Å) [CuO₄ square]. H1, H5, H6 and H9 have 1 O at 0.99 Å, and face 1 O at 1.78 to 1.97 Å (O–H···O 155 to 166°). H2, H3, H4, H7, H8 and H10 have 1 O at 1.00 to 1.01 Å, and face 1 O at 1.64 to 1.67 Å (O–H···O 169 to 178°). S has 4 O (1 at 1.48, 2 at 1.49 and 1 at 1.51 Å). O1, O2, O3 and O5 have 2 H at 0.99 to 1.01 Å (108 to 112° apart) and 1 Cu at 1.90 to 1.95 Å. O4, O7 and O9 have 1 S at 1.49 to 1.51 Å. O6 has 1 S at 1.48 Å and 1 Cu at 2.61 Å (S–O–Cu 126°). O8 has 2 H at 0.99 and 1.01 Å (106° apart).", "The strongest bonds, judged by their lengths, form separate CuO₄H₈, SO₄ and H₂O groups, and the shortest contact between those is H–O at 1.64 Å. Between atoms other than H it is Cu–O at 2.61 Å.", "DFT ends in this structure both from the starting structure and from a learned potential's guess.", "Elemental S couldn't be calculated in AM05, so there is no formation energy.", "Elemental O couldn't be calculated in AM05, so there is no formation energy.", "Magnetism: undecided, since a doubled cell would be over our limit of 80 atoms, and so spins that are one cell apart couldn't be opposed, as in Cu–Cu pairs at 5.91 Å and Cu–Cu pairs at 5.99 Å. The results here are for the lowest order that was found without doubling the cell, which is ferrimagnetic, with no net moment. There too, the lowest states are too close to rank with confidence. Its opposed Cu moments are equal, as in an antiferromagnet, and it counts as ferrimagnetic only because no symmetry relates their sites. Spins are opposed in all of the Cu1–Cu2 pairs at 5.89 Å and in none of the Cu1–Cu1 pairs at 5.91 Å. The moments within atomic spheres, whose radii are about 0.4 of each atom's shortest bond and so grow with it, are Cu1 0.67, Cu2 −0.66, O1 0.04, O2 −0.04, O3 −0.04, O5 0.03 μB.", "This is the lowest state found from two collinear starts (one more did not converge). On the structure relaxed from parallel spins, rougher runs with fewer k-points give the states these energies in meV per Cu, by the share of Cu1–Cu2 pairs that are opposed: parallel, 0; this order (all at 5.90 Å), +0.1. With each relaxed and with the full k-points, this state lies 0.1 meV per Cu below parallel spins.", "Band gap (AM05): 0.68 eV, indirect, from Γ to the zone-boundary point k = (0.5, 0, 0.5). Both edges belong to the spin of the negative moments. The least direct gap within one spin is 0.71 eV, at the zone-boundary point k = (0.5, 0, 0). Here k is in the reciprocal axes of the conventional cell."]}, "run_times": {"this_calculation": ["The learned potential PET-MAD, first guess at the structure, which DFT may not use (42 atoms): 33 s on 4 vCPUs (AMD EPYC).", "VASP, AM05 single point, 6 runs (42 atoms, spin-polarised): from 20 min (18 k-points, light settings) to 82 min (64 k-points) on 32 vCPUs, summing to 4.1 h.", "The learned potential PET-OMat, finite-difference Hessian to precondition DFT's relaxation, 5 runs (42 atoms): 19 to 35 s each on 4 vCPUs, summing to 2.1 min.", "VASP, AM05 relaxation, 5 runs (42 atoms, spin-polarised): from 49 min (30 k-points, 3 steps) to 3.2 h (32 k-points, 11 steps) on 32 vCPUs, summing to 11 h.", "VASP, AM05 single point, with its SCF unconverged, 2 runs (42 atoms, 24 k-points, light settings): 15 to 16 min each on 32 vCPUs (AMD EPYC).", "VASP, check of an input that wasn't run, unfinished: 1 s on 32 vCPUs (AMD EPYC).", "VASP, AM05 single point with band energies (42 atoms, 60 k-points, bands at 261 k-points, spin-polarised): 90 min on 32 vCPUs (AMD EPYC).", "Together these used 533 vCPU-hours."]}}